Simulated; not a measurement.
{"material": "Be₄B on SiGe(001)", "family": "metallic compounds on silicon and germanium", "design": {"semiconductor": "SiGe", "face": "(001)", "contact": "Be4B"}, "name": "Be₄B on SiGe(001)", "semiconductor": "SiGe", "semiconductor_face": "(001)", "contact": "Be4B", "contact_structure": "relaxed from COD 1511458", "contact_space_group": "P4/nmm", "spin": "none, so any magnetic order is left out", "terminating_element": null, "segregated_element": null, "method": "Periodic cells of alternating semiconductor and contact, each with two interfaces and its own orientation of the contact, which takes the strain. The learned potential PET-MAD chose each cell's endings and arrangement. Our DFT code then relaxed all but the semiconductor's middle in r²SCAN (PAW, 480 eV). A barrier joins r²SCAN's Fermi level to the bulk's HSE06 band edges through the electrostatic potential in that middle, with spin–orbit coupling in the valence edge. It and the interface energy are means of the cell's two interfaces. The interface energy is against the bulk semiconductor and the strained contact, whose strain energy is the learned potential's, at the chemical potentials given, which are in the middle of any range that is left free, and against the pure element for any added atoms. That with no reservoir has each cell at the potentials that favour it least, of those that the two crystals allow. A relaxation has settled once its forces are under 0.12 eV/Å and the next step promises under 0.03 eV, or once they are under 0.35 eV/Å and two steps have gained under 0.03 eV.", "check_against_measurements": {"summary": "This method failed its comparison with measurements on such contacts. Against published barriers of 12 compound contacts on Si and Ge, half of them sputtered nitrides and most with one reading, it was 0.30 eV off (root mean square). The difference between two contacts was 0.36 eV off, which is worse than the 0.26 eV of predicting none, and had the right sign in only 7 of 18 pairs that differ by 0.2 eV or more. Three of the nitrides, including the worst miss, had an amorphous layer at the interface, which the calculation lacks, but it fails without them too. SiGe and interface energies are unchecked. So these values are this method's, and aren't known to be a real contact's.", "properties": {}}, "notes": ["with one cell, the barrier is that of the arrangement found, and another search could give a different one", "every interface is clean and at 0 K; the search lets the outer 3 to 4 Å of each crystal mix, which for a reactive metal can take up most or all of the contact, as that may be only 11 Å thick", "the search is short and can miss the lowest arrangement, and the barriers have no image lowering or band bending", "the k-mesh is shifted to leave out the zone's centre, so states at a band's very edge aren't sampled; a negative barrier means that the Fermi level lies in the band, and its size is rough", "VASP supplied the band edges' small steps from the k-mesh to the true extrema, and the spin–orbit shift", "SiGe is an ordered crystal, which stands for the alloy with equal parts"], "electron_barrier_eV": 0.89, "hole_barrier_eV": 0.15, "hse06_band_gap_eV": 1.03, "interface_energy_J_per_m2": 1.8, "interface_energy_with_no_reservoir_J_per_m2": 1.82, "values_are": "means over the cells", "cells_without_a_result": 0, "barrier_standard_error_eV": 0.14, "barrier_standard_error_is": "from the 0.14 eV by which such a contact's cells usually scatter", "chemical_potentials_against_the_elements_eV": {"Si": 0.01, "Ge": 0.01, "Be": 0.0, "B": -0.06}, "cells": [{"contact_face": "(001)", "contact_strains_percent": [4.7, 4.7], "area_angstrom2": 61.5, "formula": "B20Be70Ge36Si40", "electron_barrier_eV": 0.89, "hole_barrier_eV": 0.15, "interface_energy_J_per_m2": 1.8, "k_mesh": [4, 4, 1], "largest_force_eV_per_angstrom": 0.087, "relaxation_settled": true, "thickest_mixed_layer_angstrom": 0.0, "contact_atoms": 90, "contact_atoms_over_3.6_angstrom_from_the_semiconductors": 60, "structure_from_the_learned_potential": {"lattice_angstrom": [[7.841, 0.0, 0.0], [0.0, 7.841, 0.0], [3.354, 1.077, 38.776]], "species": ["Be", "Be", "Be", "Be", "Be", "Be", "Be", "Be", "Be", "Be", "Be", "Be", "Be", "Be", "Be", "Be", "Be", "Be", "Be", "Be", "B", "B", "B", "B", "B", "Si", "Si", "Si", "Si", "Ge", "Ge", "Ge", "Ge", "Si", "Si", "Si", "Si", "Ge", "Ge", "Ge", "Ge", "Si", "Si", "Si", "Si", "Ge", "Ge", "Ge", "Ge", "Si", "Si", "Si", "Si", "Ge", "Ge", "Ge", "Ge", "Si", "Si", "Si", "Si", "Ge", "Ge", "Ge", "Ge", "Si", "Si", "Si", "Si", "Ge", "Ge", "Ge", "Ge", "Si", "Si", "Si", "Si", "Ge", "Ge", "Ge", "Ge", "Si", "Si", "Si", "Si", "Ge", "Ge", "Ge", "Ge", "Si", "Si", "Si", "Si", "Ge", "Ge", "Ge", "Ge", "Si", "Si", "Si", "Si", "B", "B", "B", "B", "B", "Be", "Be", "Be", "Be", "Be", "Be", "Be", "Be", "Be", "Be", "Be", "Be", "Be", "Be", "Be", "Be", "Be", "Be", "Be", "Be", "Be", "Be", "Be", "Be", "Be", "Be", "Be", "Be", "Be", "Be", "B", "B", "B", "B", "B", "Be", "Be", "Be", "Be", "Be", "Be", "Be", "Be", "Be", "Be", "B", "B", "B", "B", "B", "Be", "Be", "Be", "Be", "Be", "Be", "Be", "Be", "Be", "Be"], "cartesian_positions_angstrom": [[6.717, 2.764, -15.394], [3.614, 1.109, -15.375], [5.318, 5.797, -15.373], [2.072, 4.279, -15.337], [0.51, 7.405, -15.34], [6.009, 0.294, -15.078], [1.355, 1.85, -15.069], [4.41, 3.517, -15.069], [2.816, 6.688, -15.061], [7.592, 5.104, -15.019], [7.452, 1.247, -13.991], [4.517, 7.312, -13.99], [0.392, 3.407, -13.95], [5.232, 1.928, -13.836], [3.692, 5.12, -13.836], [2.845, 2.61, -13.765], [6.784, 6.538, -13.673], [6.048, 4.243, -13.645], [1.397, 5.876, -13.662], [2.048, 0.355, -13.632], [4.399, 3.489, -13.183], [2.989, 6.717, -13.108], [1.142, 1.881, -13.067], [5.976, 0.313, -12.979], [7.723, 4.982, -12.838], [7.723, 0.535, -11.878], [1.049, 3.59, -11.842], [4.21, 7.735, -11.822], [3.448, 3.865, -11.545], [0.031, 6.115, -10.859], [3.836, 1.831, -10.335], [4.013, 5.854, -10.327], [7.814, 2.174, -10.191], [1.916, 5.912, -9.174], [6.042, 5.884, -9.123], [5.796, 2.034, -8.957], [1.937, 1.862, -8.899], [1.961, 3.948, -7.69], [5.91, 7.832, -7.671], [5.897, 3.994, -7.608], [1.92, 7.742, -7.586], [3.907, 3.955, -6.258], [3.931, -0.024, -6.263], [0.026, 3.926, -6.247], [-0.024, -0.012, -6.22], [3.921, 5.881, -4.852], [3.921, 1.96, -4.852], [0.0, 5.881, -4.852], [0.0, 1.96, -4.852], [5.881, 1.96, -3.465], [5.881, 5.881, -3.465], [1.96, 1.96, -3.465], [1.96, 5.881, -3.465], [5.881, 3.921, -2.079], [5.881, 0.0, -2.079], [1.96, 3.921, -2.079], [1.96, 0.0, -2.079], [0.0, 0.0, -0.693], [0.0, 3.921, -0.693], [3.921, 0.0, -0.693], [3.921, 3.921, -0.693], [0.0, 1.96, 0.693], [0.0, 5.881, 0.693], [3.921, 1.96, 0.693], [3.921, 5.881, 0.693], [1.96, 5.881, 2.079], [1.96, 1.96, 2.079], [5.881, 5.881, 2.079], [5.881, 1.96, 2.079], [1.96, 0.0, 3.465], [1.96, 3.921, 3.465], [5.881, 0.0, 3.465], [5.881, 3.921, 3.465], [3.921, 3.921, 4.852], [3.921, 0.0, 4.852], [7.841, 3.921, 4.852], [7.841, 0.0, 4.852], [3.931, 5.879, 6.281], [3.917, 1.956, 6.24], [7.856, 5.878, 6.229], [7.82, 1.964, 6.226], [1.934, 1.984, 7.598], [5.877, 1.931, 7.637], [5.936, 5.891, 7.652], [1.935, 5.866, 7.661], [1.856, 0.041, 8.974], [5.954, 3.9, 9.001], [1.943, 3.885, 9.063], [5.909, 7.838, 9.081], [3.818, 0.023, 10.285], [3.988, 4.002, 10.344], [7.838, 3.752, 10.517], [0.029, 0.041, 10.561], [4.127, 1.986, 11.581], [7.809, 5.785, 11.712], [3.789, 5.962, 11.722], [0.226, 1.922, 12.248], [5.821, 6.35, 12.934], [1.847, 5.588, 13.209], [5.542, 0.906, 13.232], [2.486, 2.069, 13.266], [6.929, 2.07, 14.231], [2.262, 3.815, 14.368], [3.827, 0.808, 14.457], [0.828, 6.802, 14.498], [5.437, 5.392, 14.567], [7.828, 0.556, 15.045], [2.302, 7.746, 15.033], [6.19, 3.747, 15.036], [0.642, 3.012, 15.058], [4.551, 6.944, 15.141], [7.067, 6.095, 15.217], [3.878, 4.556, 15.22], [5.352, 1.557, 15.342], [1.422, 5.273, 15.375], [3.19, 2.335, 15.38], [7.055, 2.192, 16.404], [0.787, 6.968, 16.447], [5.461, 5.384, 16.456], [3.801, 0.59, 16.46], [2.243, 3.78, 16.465], [6.223, 7.712, 16.727], [1.506, 1.442, 16.728], [7.744, 4.472, 16.757], [3.061, 6.172, 16.764], [4.703, 3.074, 16.784], [1.496, 5.345, 17.901], [6.216, 3.818, 17.984], [3.079, 2.226, 17.904], [7.807, 0.627, 17.932], [4.642, 6.936, 17.943], [3.884, 4.608, 17.928], [0.725, 2.975, 17.966], [5.426, 1.426, 17.902], [2.278, 7.711, 17.956], [7.028, 6.141, 17.912], [3.075, 6.132, 18.881], [7.788, 4.556, 18.879], [4.657, 3.004, 18.86], [1.519, 1.44, 18.885], [6.222, 7.712, 18.866], [3.857, 4.579, 20.089], [0.732, 2.986, 20.102], [5.443, 1.435, 20.063], [2.306, 7.709, 20.073], [6.996, 6.128, 20.083], [1.515, 5.352, 20.053], [6.221, 3.786, 20.105], [3.09, 2.227, 20.083], [7.788, 0.653, 20.088], [4.65, 6.918, 20.087], [2.301, 3.786, 21.309], [7.01, 2.21, 21.286], [3.864, 0.648, 21.278], [0.742, 6.919, 21.285], [5.428, 5.353, 21.306], [1.481, 5.345, 22.174], [6.203, 3.773, 22.234], [3.074, 2.209, 22.259], [7.795, 0.628, 22.254], [4.671, 6.938, 22.233], [3.876, 4.554, 22.257], [0.695, 3.016, 22.246], [5.43, 1.413, 22.195], [2.327, 7.697, 22.198], [7.0, 6.16, 22.254]]}, "structure_relaxed_in_r2scan": {"lattice_angstrom": [[7.841, 0.0, 0.0], [0.0, 7.841, 0.0], [3.34, 1.08, 38.828]], "species": ["Be", "Be", "Be", "Be", "Be", "Be", "Be", "Be", "Be", "Be", "Be", "Be", "Be", "Be", "Be", "Be", "Be", "Be", "Be", "Be", "B", "B", "B", "B", "B", "Si", "Si", "Si", "Si", "Ge", "Ge", "Ge", "Ge", "Si", "Si", "Si", "Si", "Ge", "Ge", "Ge", "Ge", "Si", "Si", "Si", "Si", "Ge", "Ge", "Ge", "Ge", "Si", "Si", "Si", "Si", "Ge", "Ge", "Ge", "Ge", "Si", "Si", "Si", "Si", "Ge", "Ge", "Ge", "Ge", "Si", "Si", "Si", "Si", "Ge", "Ge", "Ge", "Ge", "Si", "Si", "Si", "Si", "Ge", "Ge", "Ge", "Ge", "Si", "Si", "Si", "Si", "Ge", "Ge", "Ge", "Ge", "Si", "Si", "Si", "Si", "Ge", "Ge", "Ge", "Ge", "Si", "Si", "Si", "Si", "B", "B", "B", "B", "B", "Be", "Be", "Be", "Be", "Be", "Be", "Be", "Be", "Be", "Be", "Be", "Be", "Be", "Be", "Be", "Be", "Be", "Be", "Be", "Be", "Be", "Be", "Be", "Be", "Be", "Be", "Be", "Be", "Be", "Be", "B", "B", "B", "B", "B", "Be", "Be", "Be", "Be", "Be", "Be", "Be", "Be", "Be", "Be", "B", "B", "B", "B", "B", "Be", "Be", "Be", "Be", "Be", "Be", "Be", "Be", "Be", "Be"], "cartesian_positions_angstrom": [[6.708, 2.756, -15.421], [3.639, 1.105, -15.406], [5.34, 5.8, -15.417], [2.086, 4.272, -15.357], [0.515, 7.416, -15.374], [6.014, 0.324, -15.088], [1.364, 1.852, -15.08], [4.414, 3.499, -15.075], [2.817, 6.711, -15.087], [7.617, 5.093, -15.016], [7.458, 1.236, -13.984], [4.544, 7.286, -14.008], [0.362, 3.383, -13.928], [5.273, 1.956, -13.81], [3.722, 5.153, -13.923], [2.848, 2.597, -13.782], [6.767, 6.528, -13.712], [6.042, 4.239, -13.674], [1.405, 5.918, -13.707], [2.053, 0.365, -13.695], [4.386, 3.508, -13.191], [3.003, 6.738, -13.128], [1.135, 1.87, -13.058], [5.967, 0.308, -12.982], [7.746, 4.993, -12.849], [7.694, 0.552, -11.842], [1.076, 3.559, -11.824], [4.211, 7.72, -11.816], [3.456, 3.838, -11.514], [0.031, 6.137, -10.857], [3.836, 1.812, -10.327], [4.013, 5.838, -10.324], [7.806, 2.187, -10.177], [1.921, 5.91, -9.166], [6.04, 5.878, -9.116], [5.792, 2.033, -8.939], [1.936, 1.856, -8.887], [1.962, 3.946, -7.692], [5.916, 7.829, -7.671], [5.894, 3.993, -7.597], [1.908, 7.741, -7.582], [3.905, 3.96, -6.254], [3.931, -0.029, -6.268], [0.028, 3.923, -6.247], [-0.026, -0.012, -6.213], [3.921, 5.881, -4.852], [3.921, 1.96, -4.852], [0.0, 5.881, -4.852], [0.0, 1.96, -4.852], [5.881, 1.96, -3.465], [5.881, 5.881, -3.465], [1.96, 1.96, -3.465], [1.96, 5.881, -3.465], [5.881, 3.921, -2.079], [5.881, 0.0, -2.079], [1.96, 3.921, -2.079], [1.96, 0.0, -2.079], [0.0, 0.0, -0.693], [0.0, 3.921, -0.693], [3.921, 0.0, -0.693], [3.921, 3.921, -0.693], [0.0, 1.96, 0.693], [0.0, 5.881, 0.693], [3.921, 1.96, 0.693], [3.921, 5.881, 0.693], [1.96, 5.881, 2.079], [1.96, 1.96, 2.079], [5.881, 5.881, 2.079], [5.881, 1.96, 2.079], [1.96, 0.0, 3.465], [1.96, 3.921, 3.465], [5.881, 0.0, 3.465], [5.881, 3.921, 3.465], [3.921, 3.921, 4.852], [3.921, 0.0, 4.852], [7.841, 3.921, 4.852], [7.841, 0.0, 4.852], [3.926, 5.881, 6.287], [3.916, 1.956, 6.238], [7.859, 5.88, 6.224], [7.813, 1.966, 6.223], [1.929, 1.985, 7.583], [5.873, 1.93, 7.635], [5.945, 5.894, 7.645], [1.925, 5.868, 7.669], [1.85, 0.058, 8.964], [5.953, 3.904, 8.984], [1.939, 3.874, 9.056], [5.906, 7.837, 9.079], [3.809, 0.024, 10.264], [3.986, 4.008, 10.317], [7.833, 3.752, 10.505], [0.025, 0.039, 10.552], [4.143, 1.994, 11.554], [7.789, 5.785, 11.701], [3.76, 5.963, 11.701], [0.249, 1.921, 12.243], [5.786, 6.337, 12.886], [1.828, 5.586, 13.192], [5.508, 0.875, 13.199], [2.507, 2.103, 13.216], [6.943, 2.046, 14.226], [2.258, 3.828, 14.355], [3.82, 0.818, 14.431], [0.852, 6.793, 14.504], [5.46, 5.407, 14.561], [7.874, 0.552, 15.087], [2.317, 7.748, 15.086], [6.193, 3.755, 15.052], [0.635, 3.033, 15.092], [4.543, 6.945, 15.147], [7.102, 6.067, 15.297], [3.908, 4.521, 15.178], [5.332, 1.599, 15.297], [1.396, 5.248, 15.383], [3.183, 2.333, 15.358], [7.044, 2.177, 16.388], [0.814, 6.978, 16.458], [5.444, 5.39, 16.446], [3.814, 0.592, 16.453], [2.28, 3.782, 16.46], [6.217, 7.708, 16.732], [1.518, 1.441, 16.744], [7.745, 4.455, 16.782], [3.068, 6.149, 16.776], [4.696, 3.083, 16.794], [1.494, 5.347, 17.928], [6.222, 3.776, 18.005], [3.098, 2.195, 17.929], [7.806, 0.616, 17.949], [4.631, 6.953, 17.956], [3.884, 4.604, 17.975], [0.741, 2.979, 17.975], [5.422, 1.424, 17.922], [2.307, 7.72, 17.981], [7.043, 6.14, 17.922], [3.074, 6.137, 18.912], [7.783, 4.552, 18.898], [4.654, 3.005, 18.896], [1.509, 1.439, 18.906], [6.225, 7.705, 18.889], [3.857, 4.579, 20.121], [0.717, 2.977, 20.101], [5.446, 1.437, 20.075], [2.315, 7.693, 20.093], [7.004, 6.131, 20.097], [1.523, 5.347, 20.071], [6.222, 3.79, 20.117], [3.081, 2.232, 20.097], [7.785, 0.653, 20.099], [4.658, 6.916, 20.104], [2.296, 3.786, 21.303], [7.003, 2.21, 21.282], [3.861, 0.64, 21.284], [0.742, 6.913, 21.294], [5.429, 5.354, 21.311], [1.509, 5.35, 22.185], [6.178, 3.76, 22.25], [3.099, 2.23, 22.266], [7.787, 0.625, 22.258], [4.671, 6.937, 22.248], [3.872, 4.55, 22.278], [0.69, 3.016, 22.233], [5.42, 1.433, 22.2], [2.316, 7.713, 22.218], [6.993, 6.177, 22.272]]}}], "run_times": ["structure search with the learned potential PET-MAD (166 atoms): 1,479 s on 16 vCPUs (AMD EPYC).", "r²SCAN relaxation in our DFT code (166 atoms): 105 s on 16 vCPUs (AMD EPYC).", "r²SCAN single point in our DFT code (166 atoms): 542 s on 16 vCPUs (AMD EPYC)."]}